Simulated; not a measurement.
{"formula": "Ba5InGa2", "space_group": "I4/mcm", "property": "orbital make-up of the electronic states", "method": {"name": "r²SCAN, with Löwdin's projections of the states", "program": "our DFT code", "known_error": "In our tests on 61 crystals, our DFT code and VASP agreed within 0.05 eV on a centre and 1 point on a share nine times in ten, but another choice of orbitals often changes a share by 10 to 60% of itself, and typically moves a centre by 0.1 eV, or by 0.3 for an early metal's d and 0.7 for a metal's p."}, "notes": ["Our DFT code projects the states on free atoms' orbitals, made orthogonal by Löwdin's method, and our own script averages over energy, so counts and shares are approximate.", "A shell's centre is the mean energy of the middle 80% of its filled states, over all its element's atoms, and its marks are the means around their 10% and 90% points. Its count includes its share of the bonds, so a formally empty shell has one too.", "Energies are from the Fermi level, and states are counted down to −17 eV. A shell may have gaps between its marks, so its centre is a mean and needn't be a level. Weight in a distant band can pull a mark far out, and the centre too.", "Densities of states are of both spins, and are converged to about 5%, except beside narrow peaks and in dips. Those at the Fermi level are averaged over about 0.1 eV, so beside a steep edge they take in its tail.", "The rest of the states lies in shells that aren't named, such as most elements' outer s, or in no orbital, as between the atoms. Most metals' empty p shells aren't projected on, so their neighbours' counts and shares take in part of that weight.", "The empty d shell of Ba is projected on for the shares, and not for the counts.", "The d shell of Ba is wide enough to take in part of the neighbours' states, so its weight at the Fermi level can be too high.", "These states are calculated without spin–orbit coupling, which would split Ba 5p and In 5p."], "caution": "The crystal's structure or ground state is in some doubt; see the notes after the results.", "values": {"filled_shells": {"Ba 5p": {"electrons_per_atom": 6.0, "centre_eV": -14.33, "lower_mark_eV": -14.7, "upper_mark_eV": -14.1}, "In 5s": {"electrons_per_atom": 1.7, "centre_eV": -4.86, "lower_mark_eV": -5.2, "upper_mark_eV": -4.0}, "In 5p": {"electrons_per_atom": 3.4, "centre_eV": -0.72, "lower_mark_eV": -2.5, "upper_mark_eV": -0.2}, "Ga 4s": {"electrons_per_atom": 1.5, "centre_eV": -5.61, "lower_mark_eV": -6.8, "upper_mark_eV": -3.6}, "Ga 4p": {"electrons_per_atom": 3.1, "centre_eV": -1.14, "lower_mark_eV": -5.3, "upper_mark_eV": -0.2}}, "states_at_the_fermi_level_per_eV_per_atom": 1.0, "mean_states_per_eV_per_atom_in_ranges_from_the_fermi_level": {"−1.5 to 0 eV": 0.92, "−0.3 to 0 eV": 0.84, "0 to 0.3 eV": 0.92, "0 to 1.5 eV": 1.1}, "shares_at_the_fermi_level_percent": {"Ba 5d": 50, "In 5p": 21, "Ga 4p": 21, "the rest": 7}, "states_at_the_fermi_level_per_eV_per_atom_of_its_element": {"Ba 5d": 0.8, "In 5s": 0.016, "In 5p": 1.72, "Ga 4s": 0.012, "Ga 4p": 0.83}}, "structure": {"cell": {"a": 8.832, "c": 17.444}, "sites": [["Ba", "4c", 0, 0, 0], ["Ba", "16l", 0.1823, 0.6823, 0.1405], ["In", "4a", 0, 0, 0.25], ["Ga", "8h", 0.4008, 0.9008, 0]], "relaxed_in": "r²SCAN", "starting_structure": "a calculated one from the Alexandria database"}, "ground_state": {"method": "r²SCAN", "program": "our DFT code", "energy_above_hull_meV_per_atom": 16, "magnetic_order": "ferromagnetic"}, "notes_on_the_results": {"notes": ["Within 1.5 eV of the Fermi level the density of states, per eV and atom and averaged over about 0.1 eV, is highest (1.69) at +1.25 eV. Within 1.5 eV of the Fermi level it is lowest (0.52) at −1.10 eV.", "The remaining notes are on the crystal's structure and ground state.", "DFT often gives a metal weak moments that the real one lacks, so this one's may not be real."]}, "run_times": {"this_property": ["Our DFT code, r²SCAN single point with density of states, 2 runs (16 atoms, 5×5×5 k-mesh, 9×9×9 k-mesh for the density of states, spin-polarised): 2.5 to 2.6 min each on 16 vCPUs (AMD EPYC).", "Of these, the runs added for the analysis of the shells (methods run: r²SCAN) used 42 vCPU-minutes.", "Of these, the runs added for the analysis of the Fermi level (methods run: r²SCAN) used 40 vCPU-minutes.", "A calculation may also rest on runs that weren't added for it."]}}